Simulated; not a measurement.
{"formula": "Cs2TlInI4", "space_group": "P2/m", "property": "band gap", "method": {"name": "HSE06, without phonons or spin–orbit coupling, but for the values that name the coupling", "program": "dft", "known_error": "In our tests on ten halides of Tl or Pb, HSE06 without spin–orbit coupling missed the measured gap by 0.3 eV on average, either way."}, "notes": ["The change that spin–orbit coupling makes to the gap is from HSE06 made self-consistent with it.", "In our tests on five halides of Tl or Pb, HSE06's gap with the coupling was 0.4 to 1.0 eV narrower than the measured one.", "Coordinates of k are in the reciprocal axes of the conventional cell."], "structure": {"cell": {"a": 8.908, "b": 5.144, "c": 8.991, "beta": 109.3}, "sites": [["Cs", "1a", 0, 0, 0], ["Cs", "1e", 0.5, 0.5, 0], ["Tl", "1f", 0, 0.5, 0.5], ["In", "1g", 0.5, 0, 0.5], ["I", "2m", 0.2417, 0, 0.7225], ["I", "2n", 0.2602, 0.5, 0.2781]], "relaxed_in": "r²SCAN+rVV10", "starting_structure": "a calculated one from the Alexandria database"}, "values": {"band_gap_eV": 3.16, "gap_type": "indirect", "valence_top_at": "zone-boundary point k = (0, 0.5, 0.5)", "conduction_bottom_at": "zone-boundary point k = (0, 0, 0.5)", "least_direct_gap_eV": 3.29, "least_direct_gap_at": "zone-boundary point k = (0, 0, 0.5)", "band_gap_with_spin_orbit_eV": 2.99, "least_direct_gap_with_spin_orbit_eV": 3.09}, "ground_state": {"method": "r²SCAN+rVV10", "program": "dft", "energy_above_hull_meV_per_atom": 58, "band_gap_eV": 2.71, "band_gap_with_spin_orbit_eV": 2.55, "magnetic_order": "none"}, "run_times": {"this_property": ["HSE06 single point with band energies, 2 runs (8 atoms): 19 s (12 k-points, bands at 2 k-points) and 30 s (45 k-points, bands at 8 k-points) on 16 vCPUs (Intel Xeon).", "HSE06+SOC single point with band energies (8 atoms, 12 k-points, bands at 2 k-points): 2.4 min on 16 vCPUs (Intel Xeon).", "Together these used 51 vCPU-minutes."]}}